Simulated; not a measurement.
{"formula": "C19H15N3", "space_group": "P-1", "property": "relaxed structure and formation energy", "method": {"name": "r²SCAN+rVV10", "program": "dft", "known_error": "On molecular and organic crystals with hydrogen in our tests, none with a Hubbard U, it put 14 formation energies 0.1 eV per atom below their measured enthalpies, and made volumes 5% too small, on average. Its competing phases and elements may have used any of our builds. Put on one zero, their energies agreed within 0.13 meV per atom in nine of ten, but about one magnetic run in fifty ended in another state."}, "notes": ["The hull is built from a list of measured and predicted phases of these elements, in the same method. Most of those were relaxed by a learned potential and then loosely by DFT, which in a few left the potential's cell as it was.", "The formation energy leaves out zero-point energy, which matters with so much hydrogen.", "The cohesive energy is relative to free atoms, and not to free molecules.", "An organic compound can lie far above the hull and still keep, since its bonds change only over high barriers.", "The groups are judged by their atoms' distances, and leave out bonds to metals.", "A label such as C1 counts that element's sites, in the structure's order.", "The formation energy is relative to graphite, H₂ molecules and N₂ molecules.", "Our list of phases has no other structure of this formula, so none was compared.", "In a crystal of molecules, the gap in r²SCAN+rVV10 was typically 35 to 45% narrower than by G₀W₀ in our tests."], "values": {"formation_energy_eV_per_atom": 0.024, "energy_above_hull_meV_per_atom": 194, "cohesive_energy_eV_per_atom": 5.27, "band_gap_eV": 3.01, "gap_is_direct": false, "least_direct_gap_eV": 3.04, "density_g_per_cm3": 1.37, "volume_Å3_per_atom": 9.34, "magnetic_order": "none", "covalent_groups_of_non_metals_per_formula_unit": {"C19H15N3": 1}, "dimensions_of_bonding": 0, "is_polar": false, "nearest_neighbours_Å": {"C–H": 1.08, "C–N": 1.32, "N–N": 1.37, "C–C": 1.39}, "neighbours": {"C1, C2, C3, C4, C6, C9, C12, C16, C17, C18 and C19": "1 H at 1.08 to 1.09 Å and 2 C at 1.39 to 1.40 Å (C–C–C 119 to 121°)", "C5": "1 H at 1.09 Å, 1 N at 1.33 Å and 1 C at 1.40 Å (N–C–C 125°)", "C7": "2 N at 1.33 and 1.37 Å and 1 C at 1.41 Å", "C8 and C15": "2 C at 1.39 to 1.48 Å and 1 N at 1.32 to 1.41 Å", "C10, C11 and C13": "3 C at 1.39 to 1.48 Å", "C14": "3 H at 1.09 Å and 1 C at 1.48 Å", "H1, H2, H3, H4, H5, H6, H7, H8, H9, H10, H11, H12, H13, H14 and H15": "1 C at 1.08 to 1.09 Å", "N1": "2 C at 1.33 Å (114° apart)", "N2": "1 N at 1.37 Å and 2 C at 1.37 and 1.41 Å", "N3": "1 C at 1.32 Å and 1 N at 1.37 Å (C–N–N 108°)"}, "lowest_mixture_of_other_formulas": [{"formula": "C", "share_of_atoms": 0.473}, {"formula": "NH3", "space_group": "P2_13", "share_of_atoms": 0.324, "formation_energy_eV_per_atom": -0.365, "structure_is_from": "the Materials Project"}, {"formula": "CH4", "space_group": "I-43m", "share_of_atoms": 0.203, "formation_energy_eV_per_atom": -0.258, "structure_is_from": "the Materials Project"}], "energy_above_that_mixture_meV_per_atom": 194}, "structure": {"cell": {"a": 8.039, "b": 8.278, "c": 11.284, "alpha": 77.46, "beta": 81.24, "gamma": 71.22}, "sites": [["C", "2i", 0.0093, 0.3128, 0.4454], ["C", "2i", 0.0129, 0.6109, 0.7717], ["C", "2i", 0.024, 0.8365, 0.1905], ["C", "2i", 0.0605, 0.3942, 0.3307], ["C", "2i", 0.0926, 0.175, 0.8858], ["C", "2i", 0.1165, 0.7739, 0.5423], ["C", "2i", 0.1272, 0.7434, 0.9726], ["C", "2i", 0.1369, 0.7, 0.7586], ["C", "2i", 0.19, 0.7808, 0.644], ["C", "2i", 0.2042, 0.7964, 0.1559], ["C", "2i", 0.2581, 0.7489, 0.041], ["C", "2i", 0.3131, 0.9738, 0.2582], ["C", "2i", 0.3287, 0.811, 0.2339], ["C", "2i", 0.4053, 0.2821, 0.0192], ["C", "2i", 0.4161, 0.7199, 0.961], ["C", "2i", 0.4279, 0.9918, 0.3315], ["C", "2i", 0.429, 0.3167, 0.639], ["C", "2i", 0.4441, 0.1536, 0.6162], ["C", "2i", 0.4594, 0.6655, 0.2851], ["H", "2i", 0.0237, 0.454, 0.1388], ["H", "2i", 0.028, 0.1225, 0.7228], ["H", "2i", 0.0651, 0.3194, 0.5252], ["H", "2i", 0.1567, 0.4641, 0.3207], ["H", "2i", 0.1577, 0.8374, 0.4535], ["H", "2i", 0.2326, 0.1445, 0.8557], ["H", "2i", 0.2124, 0.086, 0.2174], ["H", "2i", 0.2879, 0.8478, 0.6358], ["H", "2i", 0.3146, 0.3148, 0.0983], ["H", "2i", 0.3298, 0.4306, 0.5982], ["H", "2i", 0.3558, 0.3746, 0.9383], ["H", "2i", 0.3558, 0.1397, 0.5579], ["H", "2i", 0.4053, 0.1548, 0.0066], ["H", "2i", 0.4175, 0.1199, 0.3463], ["H", "2i", 0.4731, 0.5387, 0.2657], ["N", "2i", 0.0451, 0.2215, 0.9947], ["N", "2i", 0.2104, 0.7087, 0.8617], ["N", "2i", 0.3849, 0.6982, 0.8548]], "relaxed_in": "r²SCAN+rVV10", "before_relaxation": {"source": "a measured one from the Crystallography Open Database", "space_group": "P-1", "cell": {"a": 8.139, "b": 8.435, "c": 11.385, "alpha": 77.95, "beta": 81.19, "gamma": 70.68}, "sites": [["C", "2i", 0.0047, 0.313, 0.4407], ["C", "2i", 0.017, 0.6147, 0.773], ["C", "2i", 0.0263, 0.8325, 0.19], ["C", "2i", 0.0542, 0.3919, 0.3278], ["C", "2i", 0.0886, 0.1778, 0.8849], ["C", "2i", 0.1172, 0.7719, 0.5469], ["C", "2i", 0.1285, 0.7469, 0.973], ["C", "2i", 0.1372, 0.7024, 0.7603], ["C", "2i", 0.1878, 0.7803, 0.6474], ["C", "2i", 0.2026, 0.7966, 0.1552], ["C", "2i", 0.2566, 0.7526, 0.0403], ["C", "2i", 0.3154, 0.9669, 0.258], ["C", "2i", 0.3267, 0.8092, 0.2338], ["C", "2i", 0.4088, 0.2825, 0.0184], ["C", "2i", 0.4136, 0.7226, 0.9612], ["C", "2i", 0.4285, 0.9822, 0.3311], ["C", "2i", 0.4354, 0.3207, 0.6401], ["C", "2i", 0.4475, 0.1624, 0.6173], ["C", "2i", 0.4536, 0.6646, 0.285], ["H", "2i", 0.0163, 0.4404, 0.1497], ["H", "2i", 0.0178, 0.135, 0.7334], ["H", "2i", 0.0548, 0.3173, 0.5095], ["H", "2i", 0.1376, 0.451, 0.3197], ["H", "2i", 0.1525, 0.8246, 0.4693], ["H", "2i", 0.2086, 0.1526, 0.8557], ["H", "2i", 0.2289, 0.0658, 0.2239], ["H", "2i", 0.2712, 0.8394, 0.6392], ["H", "2i", 0.3286, 0.3092, 0.0901], ["H", "2i", 0.3505, 0.4196, 0.6043], ["H", "2i", 0.3677, 0.3703, 0.9488], ["H", "2i", 0.3706, 0.1527, 0.5662], ["H", "2i", 0.4129, 0.1712, 0.0028], ["H", "2i", 0.4211, 0.0912, 0.3458], ["H", "2i", 0.4636, 0.5558, 0.2685], ["N", "2i", 0.0434, 0.2205, 0.9945], ["N", "2i", 0.2099, 0.7124, 0.8628], ["N", "2i", 0.3841, 0.7006, 0.8558]]}}, "measured": ["Measured at 120 K: a = 8.139 Å, b = 8.435 Å, c = 11.385 Å, α = 77.95°, β = 81.19° and γ = 70.68° (Low et al., Acta Crystallographica C, 2002; COD 2012699). The relaxed volume is 3.8% smaller. In the measured cell, the relaxed fractional coordinates put every atom but H within 0.10 Å of its measured place, and every H within 0.24 Å. A measured place of H is often rough, above all where it was found with X-rays, which hardly see H and put it too near the atom that it is bonded to."], "notes_on_the_results": {"notes": ["DFT reaches this structure both by itself and after a learned potential has taken the relaxation's first steps. No distortion of lower symmetry was looked for, except any that an order of spins or orbitals brings, so the crystal may be unstable against one.", "The strongest bonds, judged by their lengths, form separate C₁₉H₁₅N₃ groups, and the shortest contact between those is H–H at 2.27 Å. Between atoms other than H it is C–N at 3.15 Å.", "No moments survive from a start with parallel spins.", "The band gap is indirect, from the zone-boundary point k = (0, 0.5, 0) to Γ. The least direct gap lies at a point near k = (0.11, 0.33, −0.11). Here k is in the reciprocal axes of the conventional cell."]}, "run_times": {"relaxation_and_ground_state": ["The learned potential PET-MAD, first guess at the structure, which DFT may not use (74 atoms): 31 s on 4 vCPUs (Intel Xeon).", "r²SCAN+rVV10 single point, 2 runs (74 atoms, spin-polarised): 15 s (12 k-points) and 16 s (18 k-points) on 16 vCPUs (AMD EPYC).", "r²SCAN+rVV10 relaxation, 4 runs (74 atoms): from 8 s (18 k-points, 2 steps) to 28 s (12 k-points, 13 steps) on 16 vCPUs (AMD EPYC), summing to 73 s.", "r²SCAN+rVV10 single point with band energies, 2 runs (74 atoms, 18 k-points): 26 s (bands at 68 k-points) and 28 s (bands at 100 k-points) on 16 vCPUs (AMD EPYC).", "Together these used 44 vCPU-minutes."]}}